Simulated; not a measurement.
{"formula": "BaGeIrO6", "space_group": "P312", "property": "magnetic ground state among collinear orders", "method": {"name": "r²SCAN", "program": "dft", "known_error": "On insulators without a U in our tests, it told rightly whether a magnet has a net moment or is an antiferromagnet in 124 of 135, missed measured ordered moments by 0.4 μB on average, and gave an order to 9 of 22 that really have none. Its competing phases and elements may have used one too. Put on one zero, their energies agreed within 0.13 meV per atom in nine of ten, but about one magnetic run in fifty ended in another state."}, "notes": ["The moments are spins alone, and a site's is that within a sphere whose radius is about 0.4 of its atom's shortest bond. That holds only a third to three quarters of a 4d or 5d ion's spin.", "The values with spin–orbit coupling rest on a further run, with no atom moved and the spins started along c. All the others leave it out.", "The magnetic orders were compared without spin–orbit coupling, which is strong on Ir, and can change which is lowest."], "caution": "Some of these results are doubtful; see the notes after them.", "values": {"magnetic_order": "antiferromagnetic", "net_moment_μB_per_formula_unit": 0.0, "site_moments_μB": {"Ir": [1.08, -1.08], "O": [0.17, -0.17]}, "with_spin_orbit": {"sizes_of_spin_moments_μB": {"Ir": 1.0, "O": 0.16}}, "without_it_on_the_same_k_points": {"sizes_of_spin_moments_μB": {"Ir": 1.08, "O": 0.17}}, "list_of_orders": [{"order": "the ground state's order (spins opposed in 2/3 of the Ir–Ir pairs at 5.11 Å and none at 5.81 Å)", "energy_meV_per_magnetic_atom": -50}, {"order": "spins opposed in 2/3 of the Ir–Ir pairs at 5.11 Å and all at 5.81 Å", "energy_meV_per_magnetic_atom": -49}, {"order": "spins opposed in none of the Ir–Ir pairs at 5.11 Å and all at 5.81 Å", "energy_meV_per_magnetic_atom": -4.2}, {"order": "parallel spins", "energy_meV_per_magnetic_atom": 0}]}, "structure": {"cell": {"a": 5.109, "c": 5.809}, "sites": [["Ba", "1a", 0, 0, 0], ["Ge", "1d", "1/3", "2/3", 0.5], ["Ir", "1f", "2/3", "1/3", 0.5], ["O", "6l", 0.0039, 0.3833, 0.6831]], "relaxed_in": "r²SCAN", "starting_structure": "a calculated one from the Alexandria database"}, "ground_state": {"method": "r²SCAN", "program": "dft", "energy_above_hull_meV_per_atom": 22}, "notes_on_the_results": {"notes": ["By their coarse meshes of k-points, the list's energies can be several meV off.", "The magnetic order is undecided, since the states that were compared may fill their orbitals differently. The values are for the one that ends lowest. Spins are opposed in 2/3 of the Ir–Ir pairs at 5.11 Å and in none at 5.81 Å. The spins form alternating (100) layers, 4.4 Å apart.", "This is the lowest state found from five collinear starts. The list's distances and energies, per Ir, are from rougher runs with fewer k-points, on the structure relaxed from parallel spins. With the two compared states relaxed and with the full k-points, this state lies 51 meV per Ir below parallel spins. The list leaves out the state without moments, which lies at +390. In the list, the state at 0 is a metal.", "This order drops a symmetry axis through the Ir ions, whose partly filled d level can then take a filling of its orbitals that parallel spins may have missed. So its difference from parallel spins may not be a coupling of the spins, and the order is in doubt.", "Without a U, the gap in r²SCAN of a compound with moments on an open d shell can be several times too narrow."]}}